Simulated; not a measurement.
{"formula": "Ba2Pd2Al3", "space_group": "C2/m", "property": "vacancy", "of": {"defect": "Ba vacancy", "charge": 0}, "method": {"name": "r²SCAN supercell, relaxed in a fixed cell", "program": "dft", "known_error": "In 25 pure metals the vacancy's energy was 0.3 eV from the measured one on average and up to 1.1 eV off; no alloy or metallic compound was checked, and of magnetic compounds only two oxides, whose O vacancies were 0.3 and 0.9 eV too high."}, "notes": ["It is in a supercell of 56 atoms that repeats every 11.6 Å.", "In the compound the chemical potential of Ba is at most its element's, and wherever it is lower, the vacancy costs less by as much."], "values": {"formation_energy_with_its_atom_put_in_its_element_eV": 1.29, "the_same_with_no_atom_moved_eV": 2.02, "element_as": "bcc Ba (space group Im-3m)", "change_of_net_moment_muB": 0.0}, "structure": {"cell": {"a": 12.276, "b": 4.24, "c": 7.863, "beta": 123.33}, "sites": [["Ba", "4i", 0.3683, 0, 0.2393], ["Pd", "4i", 0.3759, 0, 0.7916], ["Al", "2a", 0, 0, 0], ["Al", "4i", 0.1642, 0, 0.428]], "relaxed_in": "r²SCAN", "starting_structure": "a calculated one from the Alexandria database"}, "ground_state": {"method": "r²SCAN", "program": "dft", "energy_above_hull_meV_per_atom": 26, "magnetic_order": "none"}, "notes_on_the_results": {"notes": ["Relaxing moves the nearest atoms: 4 Pd by between 0.03 Å inwards and 0.08 Å outwards; 8 Al by between 0.12 Å inwards and 0.17 Å outwards; 3 Ba by 0.23 to 1.78 Å inwards. The only distance that shortens by 0.4 Å or more, to under 3.6 Å, is Ba–Pd, from 4.29 to 3.36 Å.", "A learned potential (PET-OMat) gave DFT its first guess, and found no other low minimum by pushing the atoms around this vacancy. From the undistorted crystal, DFT reached the same energy."]}, "run_times": {"this_property": ["The learned potential PET-OMat, relaxations of a supercell with a vacancy (55 atoms, 1 defect position): 22 s on 16 vCPUs (Intel Xeon).", "r²SCAN relaxation in a fixed cell, 3 runs (12 k-points): from 25 s (56 atoms, 5 steps) to 67 s (55 atoms, 7 steps) on 16 vCPUs (AMD EPYC), summing to 2.5 min.", "r²SCAN single point, 7 runs: from 18 s (7 atoms, 960 k-points) to 2.1 min (55 atoms, 12 k-points, spin-polarised) on 16 vCPUs (AMD EPYC), summing to 10 min.", "r²SCAN single point (7 atoms, 96 k-points): 12 s on 4 vCPUs (AMD EPYC).", "Together these used 3.4 vCPU-hours.", "Its runs, timed or not, include those on the perfect crystal, but not any shared ones behind its element's energy."]}}